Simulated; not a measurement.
{"formula": "MgPd3Al3", "space_group": "R-3m", "property": "orbital make-up of the electronic states", "method": {"name": "r²SCAN, with Löwdin's projections of the states", "program": "our DFT code", "known_error": "In our tests on 61 crystals, our DFT code and VASP agreed within 0.05 eV on a centre and 1 point on a share nine times in ten, but another choice of orbitals often changes a share by 10 to 60% of itself, and typically moves a centre by 0.1 eV, or by 0.3 for an early metal's d and 0.7 for a metal's p."}, "notes": ["Our DFT code projects the states on free atoms' orbitals, made orthogonal by Löwdin's method, and our own script averages over energy, so counts and shares are approximate.", "A shell's centre is the mean energy of the middle 80% of its filled states, over all its element's atoms, and its marks are the means around their 10% and 90% points. Its count includes its share of the bonds, so a formally empty shell has one too.", "Energies are from the Fermi level, and states are counted down to −12 eV, or −17 for Al 3p. A shell may have gaps between its marks, so its centre is a mean and needn't be a level. Weight in a distant band can pull a mark far out, and the centre too.", "Densities of states are of both spins, and are converged to about 5%, except beside narrow peaks and in dips. Those at the Fermi level are averaged over about 0.1 eV, so beside a steep edge they take in its tail.", "The rest of the states lies in shells that aren't named, such as most elements' outer s, or in no orbital, as between the atoms. Most metals' empty p shells aren't projected on, so their neighbours' counts and shares take in part of that weight."], "values": {"filled_shells": {"Pd 4d": {"electrons_per_atom": 9.4, "centre_eV": -4.07, "lower_mark_eV": -5.7, "upper_mark_eV": -2.6}, "Al 3p": {"electrons_per_atom": 2.3, "centre_eV": -3.58, "lower_mark_eV": -7.1, "upper_mark_eV": -0.5}}, "states_at_the_fermi_level_per_eV_per_atom": 0.41, "mean_states_per_eV_per_atom_in_ranges_from_the_fermi_level": {"−1.5 to 0 eV": 0.4, "−0.3 to 0 eV": 0.41, "0 to 0.3 eV": 0.39, "0 to 1.5 eV": 0.28}, "shares_at_the_fermi_level_percent": {"Al 3p": 52, "Pd 4d": 24, "the rest": 24}, "states_at_the_fermi_level_per_eV_per_atom_of_its_element": {"Pd 4d": 0.23, "Al 3p": 0.5}}, "structure": {"cell": {"a": 8.68, "c": 5.167}, "sites": [["Mg", "3a", 0, 0, 0], ["Pd", "9d", 0.5, 0, 0.5], ["Al", "9e", 0.5, 0, 0]], "relaxed_in": "r²SCAN", "starting_structure": "a calculated one from the Alexandria database"}, "ground_state": {"method": "r²SCAN", "program": "our DFT code", "energy_above_hull_meV_per_atom": 110, "magnetic_order": "none"}, "notes_on_the_results": {"notes": ["Within 1.5 eV of the Fermi level the density of states, per eV and atom and averaged over about 0.1 eV, is highest (0.64) at −1.30 eV. It stays above half of that from −1.43 to −1.07 eV. Within 1.5 eV of the Fermi level it is lowest (0.20) at the upper end of that range."]}, "run_times": {"this_property": ["Our DFT code, r²SCAN single point with density of states (7 atoms, 8×8×8 k-mesh, 16×16×16 k-mesh for the density of states): 10 s on 16 vCPUs (AMD EPYC)."]}}